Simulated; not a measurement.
{"formula": "Mg4MnB10", "space_group": "P6/mmm", "property": "magnetic moments under pressure", "method": {"name": "r²SCAN, from cells of slightly less and more volume with the shape and atoms relaxed, at 0 K", "program": "dft", "known_error": "In our tests of r²SCAN on three strongly magnetic metals, the net moment's fall with pressure was within 12% of the measured one in two of them, but three times too small in YFe₂, and in 29 crystals whose d ln m/d ln V was 1 or more, another meta-GGA found no magnetic order in half, and typically differed by a factor of two in the rest."}, "notes": ["The remaining notes are on the crystal's structure and ground state.", "r²SCAN can give a metal moments that are too large, or that the real one lacks, and can choose the wrong order."], "caution": "The crystal's structure or ground state is in some doubt; see the notes after the results.", "values": {"log_moment_slope_with_log_volume": 0.75, "hydrostatic_bulk_modulus_GPa": 157}, "structure": {"cell": {"a": 3.05, "c": 17.184}, "sites": [["Mg", "2e", 0, 0, 0.1941], ["Mg", "2e", 0, 0, 0.3978], ["Mn", "1a", 0, 0, 0], ["B", "2d", "1/3", "2/3", 0.5], ["B", "4h", "1/3", "2/3", 0.0896], ["B", "4h", "1/3", "2/3", 0.2951]], "relaxed_in": "r²SCAN", "starting_structure": "a calculated one, made by putting other elements into a structure from the Materials Project or the Crystallography Open Database and relaxing it with the learned potential PET-OMat"}, "ground_state": {"method": "r²SCAN", "program": "dft", "energy_above_hull_meV_per_atom": 26, "magnetic_order": "antiferromagnetic", "kind_of_order_is_decided_in_this_method": false}, "notes_on_the_results": {"notes": ["With 2% less and more volume (steps of 0.02 in ln V), and the shape and atoms relaxed, in the same magnetic order, the pressure changes by +3.25 and −3.02 GPa, which is a bulk modulus of 157 GPa. Each 1% of volume changes a by 0.27% and c by 0.46%.", "The integral of the spin density's size, which is 0.25 μB per atom, changes by −1.58% when squeezed and by +1.40% when stretched, so d ln m/d ln V is 0.75.", "The remaining notes are on the crystal's structure and ground state.", "The magnetic order is undecided, since the lowest states are too close to rank with confidence."]}, "run_times": {"this_property": ["r²SCAN relaxation in a fixed cell, 5 runs (30 atoms, 512 k-points, spin-polarised): from 28 s (1 step) to 34 s (3 steps) on 16 vCPUs, summing to 2.6 min."]}}